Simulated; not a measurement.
{"formula": "CoCO3", "space_group": "Pnma", "property": "magnetic ordering temperature, exchange couplings and magnons", "method": {"name": "r²SCAN+U (U = 2.3 eV on Co) fit to collinear orders' energies, with a classical Monte Carlo", "program": "The DFT code and UppASD 6.0.2", "known_error": "On oxides and fluorides with a U it was mostly too low, and came within a quarter of the measured ordering temperature for 7 of 9 in our first test but only 1 of 11 in a second, where it gave 0.1 to 2 times the measured one, and it was far too high for a ferromagnetic iodide."}, "notes": ["The couplings are from the energies of collinear orders, with the relaxed crystal held. 15 runs were made, in cells of up to 40 atoms. The k-meshes have 24 to 48 points.", "The magnons are from linear spin-wave theory without anisotropy.", "The Curie–Weiss temperature is much rougher than an ordering temperature, and can have the wrong sign where couplings compete.", "A coupling's neighbours are the number of such pairs that an atom of its first site has, on average.", "With the same couplings, quantum spins S would have mean-field and Curie–Weiss temperatures (S + 1)/S times as large as these classical ones.", "With a U the couplings and magnons may still be too strong. Classical spins order too low, which can hide that in the temperature.", "The remaining notes are on the crystal's structure and ground state.", "In our tests on oxides, the gap in r²SCAN with a U missed measured ones by 0.5 eV on average, and was about as often too wide as too narrow.", "r²SCAN+U can choose the wrong magnetic order, or give one to a crystal that really has none."], "values": {"neel_temperature_K": 39, "mean_field_temperature_K": 60, "curie_weiss_temperature_K": -52, "model_keeps_the_order": true, "magnon_bandwidth_meV": 11, "fastest_magnon_speed_km_per_s": 5.6, "slowest_magnon_speed_km_per_s": 2.1, "mean_spins_with_what_they_induce_μB": {"Co": 3.0}, "chief_couplings": [{"pair": "Co–Co", "distance_Å": 3.65, "neighbours": 4, "spins": "parallel", "J_meV": 0.22}, {"pair": "Co–Co", "distance_Å": 3.8, "neighbours": 2, "spins": "opposed", "J_meV": -5.34}, {"pair": "Co–Co", "distance_Å": 4.33, "neighbours": 2, "spins": "parallel", "J_meV": 0.06}, {"pair": "Co–Co", "distance_Å": 5.27, "neighbours": 4, "spins": "opposed", "J_meV": -0.58}, {"pair": "Co–Co", "distance_Å": 5.27, "neighbours": 4, "spins": "opposed", "J_meV": -0.06}, {"pair": "Co–Co", "distance_Å": 5.76, "neighbours": 4, "spins": "opposed", "J_meV": -0.32}]}, "measured": ["Measured on CoCO3 (R-3c): Curie-Weiss temperature -52 K.", "Measured on CoCO3 (calcite type, R-3c): Néel temperature 18.1 K.", "Measured on CoCO3 (R-3c): Néel temperature 18 K.", "Measured on CoCO3 (R-3c): Néel temperature 18.1 K (canted, weak ferromagnet)."], "structure": {"cell": {"a": 5.885, "b": 7.594, "c": 4.33}, "sites": [["Co", "4a", 0, 0, 0], ["C", "4c", 0.1312, 0.25, 0.4991], ["O", "4c", 0.0426, 0.25, 0.2304], ["O", "8d", 0.1806, 0.1033, 0.6333]], "relaxed_in": "r²SCAN+U (U = 2.3 eV on Co)", "starting_structure": "a calculated one from the Open Quantum Materials Database"}, "ground_state": {"method": "r²SCAN+U", "program": "dft", "energy_above_hull_meV_per_atom": 34, "magnetic_order": "antiferromagnetic"}, "notes_on_the_results": {"notes": ["They are fitted to E = −Σ J e·e over pairs of unit vectors, so a positive J favours parallel spins. There are 7 couplings, out to 5.9 Å, which take in those of longer bonds. Of the couplings, 1 is too small to tell from none, and taken as none. The fit misses the energies by 0.01 meV per spin, where those energies span 15 meV per spin.", "All of one atom's couplings add up to: Co +15.5 meV. In such a sum each counts as positive where it favours this order. In the model, parallel spins lie 15 meV per spin above this order, with the structure held.", "In the model this order is stable against every small turn, so no spiral, canting or other order lies lower.", "The remaining notes are on the crystal's structure and ground state.", "The crystal lies 34 meV per atom above another structure of this formula, a measured one (COD 9007713) in space group R-3c."]}, "run_times": {"this_property": ["r²SCAN+U single point, 9 runs (spin-polarised): from 18 s (20 atoms, 48 k-points) to 39 s (40 atoms, 24 k-points) on 4 vCPUs (AMD EPYC), summing to 4.3 min.", "r²SCAN+U single point, 6 runs (40 atoms, spin-polarised): from 16 s (36 k-points) to 49 s (30 k-points) on 16 vCPUs (AMD EPYC), summing to 2.3 min.", "UppASD, classical Heisenberg Monte Carlo temperature scan with the model's ground state and spin waves (4 spins and 40 couplings per cell, supercells of some thousands of spins): 24 s on 16 vCPUs (AMD EPYC).", "Together these used 61 vCPU-minutes."]}}